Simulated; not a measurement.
{"formula": "Y2Zr8O19", "space_group": "P-4m2", "property": "point defect", "of": {"defect": "O vacancy", "site": ["O", "1b", 0.5, 0.5, 0]}, "method": {"name": "r²SCAN supercell at one k-point, searched from several starting structures in PBEsol, corrected for its size, and set against HSE06's band edges", "program": "VASP 6.6.1, with our DFT code for the band edges and the permittivity, and pydefect 0.10.1 for the correction", "known_error": "Seven anion vacancies' levels were 0.6 eV from measured ones on average; formation energies were 0.5 eV off for Schottky and Frenkel pairs, nearly all in halides, and a like calculation of neutral oxygen vacancies was 0.8 eV off."}, "notes": ["The remaining notes are on the crystal's structure and ground state.", "The gap in r²SCAN is typically 20 to 30% too narrow, by our tests."], "caution": "Some of these results are doubtful; see the notes after them.", "structure": {"cell": {"a": 3.623, "c": 26.03}, "sites": [["Y", "2g", 0, 0.5, 0.4415], ["Zr", "2g", 0, 0.5, 0.0488], ["Zr", "2g", 0, 0.5, 0.2454], ["Zr", "2g", 0, 0.5, 0.6555], ["Zr", "2g", 0, 0.5, 0.8532], ["O", "1a", 0, 0, 0], ["O", "1b", 0.5, 0.5, 0], ["O", "1c", 0.5, 0.5, 0.5], ["O", "2e", 0, 0, 0.1017], ["O", "2e", 0, 0, 0.2028], ["O", "2e", 0, 0, 0.3031], ["O", "2e", 0, 0, 0.4022], ["O", "2f", 0.5, 0.5, 0.0942], ["O", "2f", 0.5, 0.5, 0.1898], ["O", "2f", 0.5, 0.5, 0.287], ["O", "2f", 0.5, 0.5, 0.3855]], "relaxed_in": "r²SCAN", "starting_structure": "a calculated one from the Alexandria database"}, "values": {"stable_charges": null, "transition_levels": null, "formation_energy_with_fermi_level_at_valence_band_top_eV": null, "formation_energy_with_fermi_level_in_mid_gap_eV": null}, "ground_state": {"method": "r²SCAN", "program": "our DFT code", "energy_above_hull_meV_per_atom": 103, "magnetic_order": "none"}, "notes_on_the_results": {"notes": ["By its imaginary polar vibration the perfect crystal would distort at 0 K, and these numbers are for the undistorted form.", "Charges from +2 to 0 were calculated, in a supercell of 232 atoms whose images lie 10.2 Å apart. There, at one mean-value k-point, away from Γ, VASP relaxed seven defect structures with PBEsol, and then, with r²SCAN, the best at each charge that the defect held. A relaxation stops, often at its first step in the second functional, once it is predicted to gain under 4 meV more in the first or 8 meV in the second, and that gain is counted. One that runs out of steps may have up to 50 meV left. The size correction (after Kumagai and Oba) uses a static permittivity taken as 22 to 49 by axis. In our DFT code's perturbation theory with r²SCAN a polar vibration is imaginary, at 54i cm⁻¹, so the crystal has no static permittivity of its own, and that vibration is taken as real and very soft. Of three sites it is on the one that is lowest at a charge of +2, by 0.51 and 6.38 eV in PBEsol. Its other charges were started only there, and on another site its levels may differ. Of the eleven sites that O has, only three were calculated.", "The band edges are HSE06's, by our DFT code, 3.7 eV apart. Aligned by the mean electrostatic potential, HSE06's valence-band top lies 0.71 eV below r²SCAN's, and its conduction-band bottom 0.27 eV above r²SCAN's, whose gap is 2.69 eV with the supercell's settings. Unless it is said below, a deep level stays put while those edges move, so its depth changes by that edge's shift.", "The defect's levels aren't settled, since the perfect crystal itself gains by the distortion that the defect sets off.", "What follows is what came out all the same, and none of it is settled. Started from the distortion around one of the defect's states, the perfect supercell falls by 2.25 eV in PBEsol, and each state's energy may hold a gain of that kind. As the Fermi level rises through the gap, the defect's charge goes from +2 to +1, then 0. (+2/+1) isn't settled: at a charge of +1, the search for a trapped electron found only one that has at most a quarter of its orbital on any one atom, and whose depth this method can't give. (+1/0) isn't settled: at a charge of +1, the search for a trapped electron found only one that has at most a quarter of its orbital on any one atom, and whose depth this method can't give. It isn't known whether the defect can turn negative.", "At a charge of +2, its 4 nearest Zr (at first 2.21 Å away) move about 0.15 Å outwards, and its 6 nearest O (at first 2.45 to 2.56 Å away) move by up to 0.6 Å inwards.", "Formation energy, not settled: −6.44 eV with the Fermi level in mid-gap (−10.12 eV at the valence-band top and −2.81 eV or less at the conduction-band bottom), under the conditions of growth that favour the defect most, with a chemical potential, counted from the element at 0 K, of −5.42 eV for O, in equilibrium with solid ZrO₂ from the Materials Project and solid ZrO (structure by analogy). Under the conditions that favour it least, it costs 4.32 eV more. Where the energy is below zero, the defect would form until it had moved the Fermi level. These energies put the crystal 103 meV per atom above its competing phases of other formulas, so it is taken as level with them, which narrows the chemical potentials' range or fixes them.", "These further numbers aren't settled. At a charge of +1 the search for a trapped electron found one that is bound by 0.23 eV, but only 18% of it lies on its leading atom. The distortion that traps the electron costs 0.92 eV, so that its light would peak at 2.53 eV."]}, "run_times": {"this_property": ["Our DFT code, r²SCAN single point (29 atoms, 49 k-points): 15 s on 4 vCPUs (Intel Xeon 6975P-C).", "Our DFT code, HSE06 single point with band energies (29 atoms, 49 k-points, bands at 4 k-points): 3.7 min on 16 vCPUs (Intel Xeon).", "Our DFT code, r²SCAN single point with band energies (29 atoms, 98 k-points, bands at 4 k-points): 41 s on 4 vCPUs (Intel Xeon).", "Our DFT code, r²SCAN DFPT Γ-point phonons, permittivity and Born charges with their ground state (29 atoms, 64 k-points, further k-points of its own for the field's response): 3.7 min on 16 vCPUs (AMD EPYC).", "pydefect, finite-size charge corrections, 11 runs: 4 to 41 s each on 4 vCPUs, summing to 1.9 min.", "Its runs, timed or not, include those on the perfect crystal, and any on an element, but not those behind its hull of competing phases."]}}